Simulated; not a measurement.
{"formula": "C2H4N12", "space_group": "P2_1/c", "property": "effective masses", "method": {"name": "r²SCAN+rVV10 without spin–orbit coupling or phonons, as the bare bands' conductivity masses, averaged over each edge's carriers at 300 K", "program": "The DFT code and BoltzTraP2 26.3.1"}, "notes": ["A carrier's mass is the harmonic mean over directions.", "The distance to the next band is the least at one k-point, among the states within 0.1 eV of the edge.", "A density-of-states mass gives the effective density of states at 300 K, and can lie under the conductivity mass where a band isn't parabolic.", "Values are capped at 50 mₑ. A heavier mass is only rough, and the interpolation's noise can make it far too light.", "Coordinates of k are in the reciprocal axes of the conventional cell.", "The remaining notes are on the crystal's structure and ground state.", "In a crystal of molecules, the gap in r²SCAN+rVV10 was typically 35 to 45% narrower than by G₀W₀ in our tests."], "caution": "Some of these results are doubtful; see the notes after them.", "values": {"electron_mass_mₑ": 15, "electron_masses_by_direction_mₑ": {"along b": 9.1, "at 21° from the normal to the ab plane": 13, "at 18° from [10−1]": "over 50"}, "electron_density_of_states_mass_mₑ": 11, "effective_density_of_conduction_states_at_300_K_per_cm3": 8.8e+20, "conduction_bottom_at": "zone-boundary point k = (0.5, 0, −1)", "distance_to_the_next_conduction_band_eV": 0.0, "hole_mass_mₑ": 19, "hole_masses_by_direction_mₑ": {"along b": 10, "at 11° from [10−1]": 26, "at 29° from the normal to the ab plane": "over 50"}, "hole_density_of_states_mass_mₑ": 22, "effective_density_of_valence_states_at_300_K_per_cm3": 2.6e+21, "valence_top_at": "near k = (0.21, 0.25, −0.04)", "distance_to_the_next_valence_band_eV": 0.0}, "structure": {"cell": {"a": 6.352, "b": 5.583, "c": 12.407, "beta": 121.6}, "sites": [["C", "4e", 0.1602, 0.2495, 0.0848], ["H", "4e", 0.0687, 0.027, 0.789], ["H", "4e", 0.2731, 0.2488, 0.3519], ["N", "4e", 0.0161, 0.0475, 0.0499], ["N", "4e", 0.1275, 0.1831, 0.7699], ["N", "4e", 0.2088, 0.1282, 0.6893], ["N", "4e", 0.2712, 0.1398, 0.5332], ["N", "4e", 0.3496, 0.5585, 0.2024], ["N", "4e", 0.3847, 0.549, 0.1074]], "relaxed_in": "r²SCAN+rVV10", "starting_structure": "a measured one from the Crystallography Open Database"}, "ground_state": {"method": "r²SCAN+rVV10", "program": "dft", "energy_above_hull_meV_per_atom": 494, "magnetic_order": "none"}, "notes_on_the_results": {"notes": ["Electrons, whose edge lies at the zone-boundary point k = (0.5, 0, −1): 9.05 mₑ along b, 12.6 at 21° from the normal to the ab plane and 64 at 18° from [10−1], with a harmonic mean of 14.6. Their density-of-states mass, with all bands and valleys, is 10.7 mₑ. At the edge's own wavevector, the next band lies 0.15 eV higher. Among the states within 0.1 eV of the edge, that vertical distance falls to zero.", "Holes, whose edge lies at a point near k = (0.21, 0.25, −0.04): 10.1 mₑ along b, 26.2 at 11° from [10−1] and 55 at 29° from the normal to the ab plane, with a harmonic mean of 19.3. Their density-of-states mass, with all bands and valleys, is 22.1 mₑ. At the edge's own wavevector, the next band lies 0.08 eV lower. Among the states within 0.1 eV of the edge, that vertical distance falls to zero.", "HSE06 puts the valence top at zone-boundary point k = (0.5, 0, −1), so the holes' masses may differ from these."], "on_the_method": {"known_error": "We have no test on crystals of molecules or on bands as narrow as its electrons' and holes', whose masses depend strongly on the functional, and whose real carriers often hop as small polarons."}}, "run_times": {"this_property": ["r²SCAN+rVV10 single point with band energies, 6 runs (36 atoms, 24 k-points): from 5 s (bands at 1 k-point) to 24 s (bands at 320 k-points) on 16 vCPUs (AMD EPYC), summing to 87 s.", "BoltzTraP2, band interpolation and Boltzmann transport (36 atoms, 8 bands, 407 irreducible k-points): 4 s on 4 vCPUs (AMD EPYC).", "Together these used 23 vCPU-minutes."]}}